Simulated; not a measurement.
{"series": "Core levels after adsorption of RuO4 on Si₀.₅Ge₀.₅(100)", "what_changes": "how the surface is ended", "about": "These values are gathered from the members' own records, and the series may have further members that aren't given here. A pair of members is compared in the methods that have both. The methods disagree on it if two put it in opposite orders, each by more than any stated margin, and it's otherwise too close to tell if one is within that margin. Signs are counted likewise. A percentage is null where the mean size is within the margin. Agreement between methods doesn't show that they're right.", "quantities": [{"quantity": "Ru 3d5/2 binding energy from the clean face's vacuum level, in eV", "methods_and_checks": ["Plane-wave PAW DFT in VASP 6.6.1, as the difference of total energies with and without a core hole, corrected on a surface for the hole's periodic images. Each functional takes the same structure, which r²SCAN+rVV10 in our DFT code relaxed, mostly from a learned potential's proposal. Each element's binding energies are tied to one measured line, so the functionals' agreement on their size shows little, and it's their changes between members that test them. The runs have a frozen core, and on our test molecules r²SCAN's 2p shifts of Al, Si, P and S were on average 6 to 7% larger than all-electron PySCF's, by up to 0.6 eV, and some metals' were off by as large a share or more. A small shift whose initial- and final-state parts nearly cancel can be off by a larger one. A member with unlike atoms of an element gives the sort that its note names. Unless the quantity names an element, that atom can be of another element from one member to the next, as the one that binds comes first. Outside metals each face has its own zero, its vacuum level, so a change of binding energy between faces includes that of their potentials, and spectra wouldn't show it as it stands. Members can differ in their site and coverage, and their own records have the known errors."], "members": [{"member": "Si₀.₅Ge₀.₅(100)-(2×1), with one Cl on each dimer atom", "note": "3d5/2 of Ru in RuO4, bonded to 4 O; its own record has a doubt; its sort is unchecked against measurements. Its energy was slow to settle, probably as electrons drifted into a level that the hole pulls down, so every functional's value may include some or all of that transfer.", "r²SCAN": 289.79, "HSE06": 290.31, "PBEsol": 289.1}, {"member": "Si₀.₅Ge₀.₅(100), with OH on each dimer's Si and H on its Ge, on alternate sides of the row", "note": "3d5/2 of Ru in RuO4, bonded to 4 O; its own record has a doubt; its sort is unchecked against measurements. Its energy was slow to settle, probably as electrons drifted into a level that the hole pulls down, so every functional's value may include some or all of that transfer. Its values, but for PBEsol's, are from a second start, which stops sooner, with less transfer of electrons, and where a transfer is real the first may be the better.", "HSE06": 289.12, "PBEsol": 288.06}]}, {"quantity": "shift from free RuO4's Ru bonded to 4 O, in eV", "methods_and_checks": ["Plane-wave PAW DFT in VASP 6.6.1, as the difference of total energies with and without a core hole, corrected on a surface for the hole's periodic images. Each functional takes the same structure, which r²SCAN+rVV10 in our DFT code relaxed, mostly from a learned potential's proposal. Each element's binding energies are tied to one measured line, so the functionals' agreement on their size shows little, and it's their changes between members that test them. The runs have a frozen core, and on our test molecules r²SCAN's 2p shifts of Al, Si, P and S were on average 6 to 7% larger than all-electron PySCF's, by up to 0.6 eV, and some metals' were off by as large a share or more. A small shift whose initial- and final-state parts nearly cancel can be off by a larger one. A member with unlike atoms of an element gives the sort that its note names. Unless the quantity names an element, that atom can be of another element from one member to the next, as the one that binds comes first. Outside metals each face has its own zero, its vacuum level, so a change of binding energy between faces includes that of their potentials, and spectra wouldn't show it as it stands. Members can differ in their site and coverage, and their own records have the known errors."], "members": [{"member": "Si₀.₅Ge₀.₅(100)-(2×1), with one Cl on each dimer atom", "note": "3d5/2 of Ru in RuO4, bonded to 4 O; counted from free RuO4's Ru bonded to 4 O; its own record has a doubt; its sort is unchecked against measurements. Its energy was slow to settle, probably as electrons drifted into a level that the hole pulls down, so every functional's value may include some or all of that transfer.", "r²SCAN": -5.86, "HSE06": -5.9, "PBEsol": -5.75}, {"member": "Si₀.₅Ge₀.₅(100), with OH on each dimer's Si and H on its Ge, on alternate sides of the row", "note": "3d5/2 of Ru in RuO4, bonded to 4 O; counted from free RuO4's Ru bonded to 4 O; its own record has a doubt; its sort is unchecked against measurements. Its energy was slow to settle, probably as electrons drifted into a level that the hole pulls down, so every functional's value may include some or all of that transfer. Its values, but for PBEsol's, are from a second start, which stops sooner, with less transfer of electrons, and where a transfer is real the first may be the better.", "r²SCAN": -6.96, "HSE06": -7.09, "PBEsol": -6.79}], "agreement": {"margin": 0.1, "all methods": {"on_each_member's_sign": {"agree": 2, "disagree": 0}, "on_each_pair's_order": {"agree": 1, "disagree": 0}}, "HSE06 against r²SCAN": {"on_each_member's_sign": {"agree": 2, "disagree": 0}, "on_each_pair's_order": {"agree": 1, "disagree": 0}, "mean_difference": -0.085, "mean_absolute_difference_as_percent_of_the_mean_size": 1.3, "mean_absolute_difference_in_changes_between_members_as_percent_of_their_mean_size": 8.2}, "PBEsol against r²SCAN": {"on_each_member's_sign": {"agree": 2, "disagree": 0}, "on_each_pair's_order": {"agree": 1, "disagree": 0}, "mean_difference": 0.14, "mean_absolute_difference_as_percent_of_the_mean_size": 2.2, "mean_absolute_difference_in_changes_between_members_as_percent_of_their_mean_size": 5.5}}}, {"quantity": "O 1s binding energy from the clean face's vacuum level, in eV", "methods_and_checks": ["Plane-wave PAW DFT in VASP 6.6.1, as the difference of total energies with and without a core hole, corrected on a surface for the hole's periodic images. Each functional takes the same structure, which r²SCAN+rVV10 in our DFT code relaxed, mostly from a learned potential's proposal. Each element's binding energies are tied to one measured line, so the functionals' agreement on their size shows little, and it's their changes between members that test them. The runs have a frozen core, and on our test molecules r²SCAN's 2p shifts of Al, Si, P and S were on average 6 to 7% larger than all-electron PySCF's, by up to 0.6 eV, and some metals' were off by as large a share or more. A small shift whose initial- and final-state parts nearly cancel can be off by a larger one. A member with unlike atoms of an element gives the sort that its note names. Unless the quantity names an element, that atom can be of another element from one member to the next, as the one that binds comes first. Outside metals each face has its own zero, its vacuum level, so a change of binding energy between faces includes that of their potentials, and spectra wouldn't show it as it stands. Members can differ in their site and coverage, and their own records have the known errors."], "members": [{"member": "Si₀.₅Ge₀.₅(100)-(2×1), with one Cl on each dimer atom", "note": "1s of O in RuO4, bonded to Ru, and to Si of the surface; its own record has a doubt; its sort is unchecked against measurements. Its energy was slow to settle, probably as electrons drifted into a level that the hole pulls down, so every functional's value may include some or all of that transfer.", "r²SCAN": 536.58, "HSE06": 536.6, "PBEsol": 536.68}, {"member": "Si₀.₅Ge₀.₅(100), with OH on each dimer's Si and H on its Ge, on alternate sides of the row", "note": "1s of O in RuO4, bonded to Ru, and to Si of the surface; its own record has a doubt; its sort is unchecked against measurements. Its energy was slow to settle, probably as electrons drifted into a level that the hole pulls down, so every functional's value may include some or all of that transfer.", "r²SCAN": 534.91, "HSE06": 534.99, "PBEsol": 535.04}], "agreement": {"margin": 0.1, "all methods": {"on_each_member's_sign": {"agree": 2, "disagree": 0}, "on_each_pair's_order": {"agree": 1, "disagree": 0}}, "HSE06 against r²SCAN": {"on_each_member's_sign": {"agree": 2, "disagree": 0}, "on_each_pair's_order": {"agree": 1, "disagree": 0}, "mean_difference": 0.05, "mean_absolute_difference_as_percent_of_the_mean_size": 0.0, "mean_absolute_difference_in_changes_between_members_as_percent_of_their_mean_size": 3.6}, "PBEsol against r²SCAN": {"on_each_member's_sign": {"agree": 2, "disagree": 0}, "on_each_pair's_order": {"agree": 1, "disagree": 0}, "mean_difference": 0.115, "mean_absolute_difference_as_percent_of_the_mean_size": 0.0, "mean_absolute_difference_in_changes_between_members_as_percent_of_their_mean_size": 1.8}}}, {"quantity": "shift from free RuO4's O bonded to Ru, in eV", "methods_and_checks": ["Plane-wave PAW DFT in VASP 6.6.1, as the difference of total energies with and without a core hole, corrected on a surface for the hole's periodic images. Each functional takes the same structure, which r²SCAN+rVV10 in our DFT code relaxed, mostly from a learned potential's proposal. Each element's binding energies are tied to one measured line, so the functionals' agreement on their size shows little, and it's their changes between members that test them. The runs have a frozen core, and on our test molecules r²SCAN's 2p shifts of Al, Si, P and S were on average 6 to 7% larger than all-electron PySCF's, by up to 0.6 eV, and some metals' were off by as large a share or more. A small shift whose initial- and final-state parts nearly cancel can be off by a larger one. A member with unlike atoms of an element gives the sort that its note names. Unless the quantity names an element, that atom can be of another element from one member to the next, as the one that binds comes first. Outside metals each face has its own zero, its vacuum level, so a change of binding energy between faces includes that of their potentials, and spectra wouldn't show it as it stands. Members can differ in their site and coverage, and their own records have the known errors."], "members": [{"member": "Si₀.₅Ge₀.₅(100)-(2×1), with one Cl on each dimer atom", "note": "1s of O in RuO4, bonded to Ru, and to Si of the surface; counted from free RuO4's O bonded to Ru; its own record has a doubt; its sort is unchecked against measurements. Its energy was slow to settle, probably as electrons drifted into a level that the hole pulls down, so every functional's value may include some or all of that transfer.", "r²SCAN": -2.74, "HSE06": -2.77, "PBEsol": -2.73}, {"member": "Si₀.₅Ge₀.₅(100), with OH on each dimer's Si and H on its Ge, on alternate sides of the row", "note": "1s of O in RuO4, bonded to Ru, and to Si of the surface; counted from free RuO4's O bonded to Ru; its own record has a doubt; its sort is unchecked against measurements. Its energy was slow to settle, probably as electrons drifted into a level that the hole pulls down, so every functional's value may include some or all of that transfer.", "r²SCAN": -4.4, "HSE06": -4.39, "PBEsol": -4.38}], "agreement": {"margin": 0.1, "all methods": {"on_each_member's_sign": {"agree": 2, "disagree": 0}, "on_each_pair's_order": {"agree": 1, "disagree": 0}}, "HSE06 against r²SCAN": {"on_each_member's_sign": {"agree": 2, "disagree": 0}, "on_each_pair's_order": {"agree": 1, "disagree": 0}, "mean_difference": -0.01, "mean_absolute_difference_as_percent_of_the_mean_size": 0.6, "mean_absolute_difference_in_changes_between_members_as_percent_of_their_mean_size": 2.4}, "PBEsol against r²SCAN": {"on_each_member's_sign": {"agree": 2, "disagree": 0}, "on_each_pair's_order": {"agree": 1, "disagree": 0}, "mean_difference": 0.015, "mean_absolute_difference_as_percent_of_the_mean_size": 0.4, "mean_absolute_difference_in_changes_between_members_as_percent_of_their_mean_size": 0.6}}}, {"quantity": "shift from the substrate's own line, of a surface atom that the species has changed, in eV", "methods_and_checks": ["Plane-wave PAW DFT in VASP 6.6.1, as the difference of total energies with and without a core hole, corrected on a surface for the hole's periodic images. Each functional takes the same structure, which r²SCAN+rVV10 in our DFT code relaxed, mostly from a learned potential's proposal. Each element's binding energies are tied to one measured line, so the functionals' agreement on their size shows little, and it's their changes between members that test them. The runs have a frozen core, and on our test molecules r²SCAN's 2p shifts of Al, Si, P and S were on average 6 to 7% larger than all-electron PySCF's, by up to 0.6 eV, and some metals' were off by as large a share or more. A small shift whose initial- and final-state parts nearly cancel can be off by a larger one. A member with unlike atoms of an element gives the sort that its note names. Unless the quantity names an element, that atom can be of another element from one member to the next, as the one that binds comes first. Outside metals each face has its own zero, its vacuum level, so a change of binding energy between faces includes that of their potentials, and spectra wouldn't show it as it stands. Members can differ in their site and coverage, and their own records have the known errors."], "members": [{"member": "Si₀.₅Ge₀.₅(100)-(2×1), with one Cl on each dimer atom", "note": "2p3/2 of surface Si bonded to 2 Ge, and to 2 O of the species; its sort is unchecked against measurements", "r²SCAN": 1.24, "HSE06": 1.26, "PBEsol": 1.08}, {"member": "Si₀.₅Ge₀.₅(100), with OH on each dimer's Si and H on its Ge, on alternate sides of the row", "note": "2p3/2 of surface Si bonded to O and 2 Ge, and to 2 O of the species; its sort is unchecked against measurements", "r²SCAN": 1.81, "HSE06": 1.82, "PBEsol": 1.58}], "agreement": {"margin": 0.1, "all methods": {"on_each_member's_sign": {"agree": 2, "disagree": 0}, "on_each_pair's_order": {"agree": 1, "disagree": 0}}, "HSE06 against r²SCAN": {"on_each_member's_sign": {"agree": 2, "disagree": 0}, "on_each_pair's_order": {"agree": 1, "disagree": 0}, "mean_difference": 0.015, "mean_absolute_difference_as_percent_of_the_mean_size": 1.0, "mean_absolute_difference_in_changes_between_members_as_percent_of_their_mean_size": 1.8}, "PBEsol against r²SCAN": {"on_each_member's_sign": {"agree": 2, "disagree": 0}, "on_each_pair's_order": {"agree": 1, "disagree": 0}, "mean_difference": -0.195, "mean_absolute_difference_as_percent_of_the_mean_size": 12.8, "mean_absolute_difference_in_changes_between_members_as_percent_of_their_mean_size": 12.3}}}]}